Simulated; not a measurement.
{"formula": "Ba2MoO4", "space_group": "I4/mmm", "property": "relaxed structure and formation energy", "method": {"name": "r²SCAN", "program": "dft", "known_error": "On oxides and halides in our tests, it missed measured formation enthalpies by 0.07 eV per atom and volumes by 1% on average. Its competing phases and elements may have used any of our builds. Put on one zero, their energies agreed within 0.13 meV per atom in nine of ten, but about one magnetic run in fifty ended in another state."}, "notes": ["A learned potential took the relaxation's first steps, and DFT finished it. No distortion of lower symmetry was looked for, except any that an order of spins or orbitals brings, so the crystal may be unstable against one.", "The hull is built from a list of measured and predicted phases of these elements, in the same method. Most of those were relaxed by a learned potential and then loosely by DFT, which in a few left the potential's cell as it was.", "In our tests the cohesive energies of 22 transition metals missed by 0.4 eV per atom on average, and a compound carries its elements' errors in proportion.", "The states at the Fermi level are averaged over about 0.1 eV.", "A label such as O1 counts that element's sites, in the structure's order.", "The formation energy is relative to bcc Ba, bcc Mo and O₂ molecules.", "Without a U, r²SCAN can turn an insulating oxide or halide with moments into a metal.", "r²SCAN can give a metal moments that are too large, or that the real one lacks, and can choose the wrong order."], "structure": {"cell": {"a": 4.027, "c": 13.547}, "sites": [["Ba", "4e", 0, 0, 0.3526], ["Mo", "2a", 0, 0, 0], ["O", "4c", 0, 0.5, 0], ["O", "4e", 0, 0, 0.1543]], "relaxed_in": "r²SCAN", "before_relaxation": {"source": "a calculated one, made by putting other elements into a structure from the Materials Project or the Crystallography Open Database and relaxing it with the learned potential PET-OMat", "space_group": "I4/mmm", "cell": {"a": 4.163, "c": 13.438}, "sites": [["Ba", "4e", 0, 0, 0.3556], ["Mo", "2a", 0, 0, 0], ["O", "4c", 0, 0.5, 0], ["O", "4e", 0, 0, 0.1536]]}}, "values": {"formation_energy_eV_per_atom": -2.705, "energy_above_hull_meV_per_atom": 0, "cohesive_energy_eV_per_atom": 5.71, "band_gap_eV": 0.0, "states_at_fermi_level_per_eV_per_atom": 0.19, "unenhanced_sommerfeld_coefficient_mJ_per_K2_per_mol_of_atoms": 0.46, "density_g_per_cm3": 6.57, "volume_Å3_per_atom": 15.69, "magnetic_order": "antiferromagnetic", "kind_of_order_is_decided_in_this_method": true, "net_moment_μB_per_formula_unit": 0.0, "dimensions_of_bonding": 3, "is_polar": false, "nearest_neighbours_Å": {"Mo–O": 2.01, "Ba–O": 2.69}, "neighbours": {"Ba": "9 O (1 at 2.69, 4 at 2.84 and 4 at 2.85 Å)", "Mo": "6 O (4 at 2.01 and 2 at 2.09 Å) [MoO₆ octahedron]", "O1": "2 Mo at 2.01 Å (180° apart) and 4 Ba at 2.84 Å", "O2": "1 Mo at 2.09 Å and 5 Ba (1 at 2.69 and 4 at 2.85 Å)"}, "shortest_distances_of_other_pairs_Å": {"Ba–Mo": 3.48, "Ba–Ba": 3.98}, "lowest_mixture_of_other_formulas": [{"formula": "Ba3Mo2O7", "space_group": "I4/mmm", "share_of_atoms": 0.857, "formation_energy_eV_per_atom": -2.685, "structure_is_by_analogy": true}, {"formula": "BaO", "space_group": "Fm-3m", "share_of_atoms": 0.143, "formation_energy_eV_per_atom": -2.759, "structure_is_from": "the Materials Project"}], "energy_above_that_mixture_meV_per_atom": -9}, "notes_on_the_results": {"notes": ["Through its 9 O, Ba shares faces with 5 Ba and 4 Mo, edges with 4 Ba, and corners with 8 Ba and 1 Mo. Through its 6 O, Mo shares faces with 8 Ba, and corners with 2 Ba and 4 Mo (Mo–O–Mo 180°).", "Learned potentials relaxed some other structures of this formula and put them higher, and DFT didn't calculate them. The nearest are in space groups Pnma and Pna2_1, and are estimated to lie about 125 and 155 meV per atom higher.", "The relaxed crystal is itself among the listed phases, one built by analogy.", "In its magnetic order, a distortion strains the crystal by up to 1.3%, which is averaged out in the structure that is given. Before that averaging, Mo has 6 O (2 at 1.99, 2 at 2.04 and 2 at 2.09 Å).", "Its electrons could fill whole bands, but these overlap the next by at least 1.40 eV."]}, "run_times": {"relaxation_and_ground_state": ["r²SCAN single point, 11 runs: from 3 s (7 atoms, 243 k-points, light settings) to 34 s (14 atoms, 432 k-points, spin-polarised) on 4 vCPUs, summing to 2.5 min.", "r²SCAN relaxation (7 atoms, 400 k-points, spin-polarised, 6 steps): 7 s on 16 vCPUs (AMD EPYC).", "r²SCAN relaxation (14 atoms, 200 k-points, spin-polarised, 8 steps): 65 s on 4 vCPUs (Intel Xeon Platinum 8488C).", "r²SCAN relaxation (14 atoms, 432 k-points, spin-polarised, 4 steps): 4 s on one H100 GPU.", "r²SCAN single point with band energies (14 atoms, 432 k-points, bands at 282 k-points, spin-polarised): 43 s on 16 vCPUs (Intel Xeon).", "Together these used 27 vCPU-minutes and 4 s of an H100."]}}